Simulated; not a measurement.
{"formula": "Ca3Ni2Al7", "space_group": "R-3m", "property": "relaxed structure and formation energy", "method": {"name": "r²SCAN", "program": "dft", "known_error": "On alloys and other crystals with few anions or none in our tests, it missed measured formation enthalpies by 0.05 eV per atom and volumes by 1.5% on average. Its competing phases and elements may have used any of our builds. Put on one zero, their energies agreed within 0.13 meV per atom in nine of ten, but about one magnetic run in fifty ended in another state."}, "notes": ["A learned potential took the relaxation's first steps, and DFT finished it. No distortion of lower symmetry was looked for, except any that an order of spins or orbitals brings, so the crystal may be unstable against one.", "The hull is built from a list of measured and predicted phases of these elements, in the same method. Most of those were relaxed by a learned potential and then loosely by DFT, which in a few left the potential's cell as it was.", "In our tests the cohesive energies of 22 transition metals missed by 0.4 eV per atom on average, and a compound carries its elements' errors in proportion.", "The states at the Fermi level are averaged over about 0.1 eV.", "A label such as Ca1 counts that element's sites, in the structure's order.", "The formation energy is relative to fcc Ca, ferromagnetic fcc Ni and fcc Al.", "Our list of phases has no other structure of this formula, so none was compared."], "structure": {"cell": {"a": 5.53, "c": 25.339}, "sites": [["Ca", "3a", 0, 0, 0], ["Ca", "6c", 0, 0, 0.1452], ["Ni", "6c", 0, 0, 0.3349], ["Al", "3b", 0, 0, 0.5], ["Al", "18h", 0.1654, 0.8346, 0.2598]], "relaxed_in": "r²SCAN", "before_relaxation": {"source": "a calculated one from the Alexandria database", "space_group": "R-3m", "cell": {"a": 5.565, "c": 25.474}, "sites": [["Ca", "3a", 0, 0, 0], ["Ca", "6c", 0, 0, 0.1448], ["Ni", "6c", 0, 0, 0.3349], ["Al", "3b", 0, 0, 0.5], ["Al", "18h", 0.1654, 0.8346, 0.2595]]}}, "values": {"formation_energy_eV_per_atom": -0.424, "energy_above_hull_meV_per_atom": 38, "cohesive_energy_eV_per_atom": 3.82, "band_gap_eV": 0.0, "states_at_fermi_level_per_eV_per_atom": 0.49, "unenhanced_sommerfeld_coefficient_mJ_per_K2_per_mol_of_atoms": 1.16, "density_g_per_cm3": 3.17, "volume_Å3_per_atom": 18.64, "magnetic_order": "none", "dimensions_of_bonding": 3, "is_polar": false, "nearest_neighbours_Å": {"Ni–Al": 2.43, "Al–Al": 2.74, "Ca–Ni": 3.19, "Ca–Al": 3.24}, "neighbours": {"Ca1": "6 Ni at 3.19 Å, 12 Al at 3.33 Å and 2 Ca at 3.68 Å", "Ca2": "12 Al (3 at 3.24 and 9 at 3.31 Å) and 4 Ca (3 at 3.37 and 1 at 3.68 Å)", "Ni": "6 Al (3 at 2.43 and 3 at 2.48 Å), 3 Ca at 3.19 Å and 3 Ni at 3.19 Å", "Al1": "6 Al at 2.86 Å and 6 Ca at 3.24 Å [icosahedron]", "Al2": "2 Ni at 2.43 and 2.48 Å (81° apart), 5 Al (2 at 2.74, 2 at 2.79 and 1 at 2.86 Å) and 5 Ca (3 at 3.31 and 2 at 3.33 Å)"}, "lowest_mixture_of_other_formulas": [{"formula": "CaAl2", "space_group": "Fd-3m", "share_of_atoms": 0.438, "formation_energy_eV_per_atom": -0.363, "structure_is_from": "the Materials Project"}, {"formula": "CaNiAl2", "space_group": "Cmcm", "share_of_atoms": 0.417, "formation_energy_eV_per_atom": -0.5, "structure_is_by_analogy": true}, {"formula": "Ni3Al4", "space_group": "Ia-3d", "share_of_atoms": 0.146, "formation_energy_eV_per_atom": -0.654, "structure_is_from": "the Materials Project"}], "energy_above_that_mixture_meV_per_atom": 38}, "notes_on_the_results": {"notes": ["The relaxed crystal is itself among the listed phases, one from Alexandria.", "No lower state came from starting with parallel or opposed spins."]}, "run_times": {"relaxation_and_ground_state": ["The learned potential PET-OMat, first guess at the structure, which DFT may not use (12 atoms): 8 s on 4 vCPUs (Intel Xeon).", "r²SCAN single point, 8 runs (12 atoms): from 4 s (196 k-points, light settings) to 24 s (196 k-points, spin-polarised, light settings) on 4 vCPUs (AMD EPYC), summing to 1.9 min.", "r²SCAN single point, 3 runs (24 atoms, spin-polarised, light settings): from 10 s (98 k-points) to 16 s (100 k-points) on 16 vCPUs (AMD EPYC), summing to 39 s.", "r²SCAN relaxation (12 atoms, 196 k-points, 4 steps): 9 s on 16 vCPUs (AMD EPYC).", "r²SCAN single point with band energies (12 atoms, 196 k-points, bands at 150 k-points): 11 s on 16 vCPUs (AMD EPYC).", "Together these used 24 vCPU-minutes."]}}